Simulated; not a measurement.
{"formula": "NbVPd2", "space_group": "P4/mmm", "property": "optical response and colour of a metal", "method": {"name": "r²SCAN", "program": "dft", "known_error": "In our tests on 21 metals, its reflectance near 633 nm missed the measured one by 4 percentage points in the median, but by 19 to 28 in copper, TiN and AuAl₂, and in an earlier test by 38 in VN."}, "notes": ["The spectrum is that of independent particles, without local fields or spin–orbit coupling. The free electrons' damping isn't calculated, but taken as 0.1 eV. The transitions between bands are smeared by 0.1 eV, and their lifetimes, which would smooth peaks and dips, are left out.", "A reflectance is a flat surface's at normal incidence, and the colour is that of its mirror reflection in daylight. They and ε are means over polarisations. The film is free-standing and has that mean ε, and the sunlight is AM1.5G. The sphere is far smaller than the wavelength, and a value for a range is a mean over photon energy.", "These are the figures of the magnetic order that is given, and can change much with that order. The plasma energy and colour can be far off if the moments are false. Its magnetic order, with its orbitals, has less symmetry than the structure, and so adds to any difference between polarisations. Domains, or warmth, would average that part out.", "The lowest plasmon is taken as the first energy at which ε₁ rises through zero with an ε₂ under 2, or under 5 if that zero is sharp. The strongest peak of energy loss can lie far higher. Over 8 eV ε₁ often grazes zero, so the plasmon can be many eV wide, and another zero could have counted. Its energy hasn't been tested against measurement."], "caution": "The crystal's structure or ground state is in some doubt; see the notes after the results.", "structure": {"cell": {"a": 2.776, "c": 7.931}, "sites": [["Nb", "1a", 0, 0, 0], ["V", "1b", 0, 0, 0.5], ["Pd", "2h", 0.5, 0.5, 0.2616]], "relaxed_in": "r²SCAN", "starting_structure": "a calculated one from the Alexandria database"}, "values": {"unscreened_plasma_energy_of_free_electrons_eV": 4.23, "polarisation_of_plasmon_and_onset": "across c", "lowest_plasmon_eV": 11.52, "interband_onset_eV": null, "reflectance_percent": {"450 nm": 53, "550 nm": 61, "633 nm": 63, "650 nm": 63}, "permittivity_at_633_nm": {"ε1": -7.4, "ε2": 25}, "interband_ε2": {"0.5 eV": 105, "0.75 eV": 62, "1 eV": 54, "1.25 eV": 41, "1.5 eV": 34, "2 eV": 24, "3 eV": 16, "5 eV": 10}, "plasmonic_quality_−ε1/ε2_at_633_nm": 0.3, "colour_CIELAB": {"L*": 82, "a*": -1, "b*": 6, "C*": 7}, "sunlight_absorbed_by_an_opaque_piece_percent": 34, "daylight_through_a_10_nm_film_percent": 19, "width_of_hyperbolic_range_eV": null, "absorption_of_a_small_sphere_in_water_um2_per_um3": {"400 to 700 nm": 14, "700 to 1350 nm": 3.8}, "mean_interband_ε2_from_800_to_2500_nm": 55}, "ground_state": {"method": "r²SCAN", "program": "dft", "energy_above_hull_meV_per_atom": 83, "magnetic_order": "antiferromagnetic"}, "notes_on_the_results": {"notes": ["The free electrons' plasma energy is 4.23 eV (4.5 across c and 3.6 along c). The plasmon is given for light polarised across c, where the crystal conducts best. With the transitions between bands, the lowest plasmon lies at 11.52 eV, where that polarisation's ε₁ rises through zero and ε₂, with the free electrons' part, is 1.6.", "For light polarised across c, the ε₂ of the transitions between bands is already over 1 at 0.3 eV, the lowest energy that is looked at, so no onset is given. A clear window, in which it stays under 1 just above the plasmon, is looked for only where the plasmon lies under 5 eV.", "At 633 nm, by axis, ε is −8.8 + 27i across c and −4.4 + 20i along c. Depending on the polarisation, the reflectance runs from 58 to 69%, a contrast of 11 points.", "The absorption of a small sphere of it in water has no strong, clear peak between 0.5 and 5 eV, but rises to 52 μm² per μm³ by 5 eV. The sphere's plasmon needs ε₁ near −3.5 and a small ε₂.", "From 2.92 eV to 4.39 eV, ε₁ is negative for one polarisation and positive for another. But to count as hyperbolic it has to be larger in size than ε₂ in both, and no such range is 0.05 eV wide. Within that stretch it comes nearest at 3.36 eV, where ε is −6.1 + 17i across c and 3.7 + 12i along c.", "The order of its spins splits polarisations that the structure makes alike, so its contrast between polarisations and any hyperbolic range may owe something to that order, and aren't given as values.", "The remaining notes are on the crystal's structure and ground state.", "Only some starts reach its moments, and DFT often gives such a metal moments that the real one lacks, so this one's may not be real.", "In its magnetic order, a distortion strains the crystal by up to 0.4%, which is averaged out in the structure that is given."]}, "run_times": {"this_property": ["r²SCAN single point with independent-particle optics (8 atoms, 1,728 k-points, 142 bands, k·p interpolation between the k-points, spin-polarised): 3.2 min on 16 vCPUs (AMD EPYC)."]}}